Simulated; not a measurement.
{"formula": "HgZnS2", "space_group": "Pmc2_1", "property": "elastic stiffness", "method": {"name": "r²SCAN, from the stresses under strains of about 1% with the atoms relaxed, at 0 K", "program": "dft", "known_error": "In our tests of r²SCAN on semiconductors and insulators without moments, the bulk modulus was typically 6% from the measured one (167 crystals), and the shear modulus 4%, mostly too high (57)."}, "notes": ["The constants are the independent ones, in Voigt's notation, with x along a and y in the plane of a and b.", "The first three moduli are a polycrystal's, as Hill's means of Reuss's and Voigt's bounds, and they give the sound speeds and the Debye temperature. The hydrostatic bulk modulus is a single crystal's, in the limit of zero pressure. The minimum conductivity is Cahill's estimate of what vibrations alone would carry in the same solid fully disordered, at high temperature, and isn't the crystal's.", "An elastically stable crystal can still have unstable vibrations.", "The values leave out spin–orbit coupling."], "caution": "The crystal's structure or ground state is in some doubt; see the notes after the results.", "values": {"bulk_modulus_GPa": 67.1, "shear_modulus_GPa": 22.9, "young_modulus_GPa": 61.7, "poisson_ratio": 0.35, "elastically_stable": true, "elastic_constants_GPa": {"C11": 94.7, "C12": 52.9, "C13": 43.3, "C22": 100, "C23": 47.9, "C33": 122, "C44": 20.1, "C55": 19.4, "C66": 20.2}, "density_g_per_cm3": 6.08, "hydrostatic_bulk_modulus_GPa": 66.8, "bulk_modulus_bounds_GPa": [66.8, 67.3], "shear_modulus_bounds_GPa": [22.3, 23.5], "universal_anisotropy_index": 0.28, "bulk_over_shear_modulus": 2.93, "young_moduli_along_x_y_z_GPa": [63.5, 65.4, 94.5], "linear_compressibilities_along_x_y_z_per_TPa": [5.95, 4.83, 4.18], "longitudinal_sound_speed_km_per_s": 4.01, "transverse_sound_speed_km_per_s": 1.94, "mean_sound_speed_km_per_s": 2.18, "debye_temperature_K": 230, "minimum_lattice_thermal_conductivity_W_per_m_K": 0.55}, "structure": {"cell": {"a": 3.951, "b": 6.954, "c": 6.565}, "sites": [["Hg", "2a", 0, 0.1729, 0], ["Zn", "2b", 0.5, 0.3378, 0.4914], ["S", "2a", 0, 0.1808, 0.3885], ["S", "2b", 0.5, 0.3565, 0.847]], "relaxed_in": "r²SCAN", "starting_structure": "a calculated one from the Alexandria database"}, "ground_state": {"method": "r²SCAN", "program": "dft", "energy_above_hull_meV_per_atom": 29, "magnetic_order": "none"}, "notes_on_the_results": {"notes": ["The remaining notes are on the crystal's structure and ground state.", "Without spin–orbit coupling, a narrow gap in r²SCAN of a compound of Sb, Te, Hg or Tl can be too wide as well as too narrow."]}, "run_times": {"this_property": ["r²SCAN relaxation in a fixed cell for the elastic constants, 7 runs (8 atoms, 300 k-points): from 10 s (1 step) to 31 s (5 steps) on 16 vCPUs (AMD EPYC), summing to 2.8 min."]}}